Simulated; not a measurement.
{"formula": "MnIF2", "space_group": "C2/m", "property": "magnetic ground state among collinear orders", "method": {"name": "r²SCAN+U+rVV10 (U = 1.7 eV on Mn)", "program": "dft", "known_error": "On oxides and halides with a U in our tests, it told rightly whether a magnet has a net moment or is an antiferromagnet in 158 of 184, missed measured ordered moments by 0.3 μB on average, and gave an order to 10 of 11 that really have none. Its competing phases and elements may have used any of our builds. Put on one zero, their energies agreed within 0.13 meV per atom in nine of ten, but about one magnetic run in fifty ended in another state."}, "notes": ["The moments are spins alone, and a site's is that within a sphere whose radius is about 0.4 of its atom's shortest bond.", "The values with spin–orbit coupling rest on a further run, with no atom moved and the spins started along c. All the others leave it out.", "The polarisation is averaged over about 0.1 eV.", "Moments that are too large can reverse the polarisation's sign, as they do in iron."], "caution": "Some of these results are doubtful; see the notes after them.", "structure": {"cell": {"a": 5.952, "b": 3.252, "c": 7.877, "beta": 90.94}, "sites": [["Mn", "2a", 0, 0, 0], ["I", "2c", 0, 0, 0.5], ["F", "4i", 0.3295, 0, 0.8827]], "relaxed_in": "r²SCAN+U+rVV10 (U = 1.7 eV on Mn)", "starting_structure": "a calculated one from the Alexandria database"}, "values": {"magnetic_order": "ferromagnetic", "kind_of_order_is_decided_in_this_method": false, "net_moment_μB_per_formula_unit": 5.0, "magnetisation_T": 0.76, "site_moments_μB": {"Mn": 4.27, "F": 0.08}, "spin_polarisation_at_fermi_level_percent": 0, "with_spin_orbit": {"sizes_of_spin_moments_μB": {"Mn": 4.27}, "net_spin_moment_μB_per_formula_unit": 5.0}, "without_it_on_the_same_k_points": {"sizes_of_spin_moments_μB": {"Mn": 4.27}, "net_spin_moment_μB_per_formula_unit": 5.0}, "list_of_orders_from_another_structure_or_filling": [{"order": "parallel spins", "energy_meV_per_magnetic_atom": 0}, {"order": "spins opposed in none of the Mn–Mn pairs at 3.33 Å, none at 5.76 Å and all at 9.13 Å", "energy_meV_per_magnetic_atom": 0.7}, {"order": "spins opposed in 1/3 of the Mn–Mn pairs at 3.33 Å, 2/3 at 5.76 Å and 1/6 at 9.13 Å", "energy_meV_per_magnetic_atom": 2.8}, {"order": "spins opposed in 2/3 of the Mn–Mn pairs at 3.33 Å, 1/3 at 5.76 Å and 1/3 at 9.13 Å", "energy_meV_per_magnetic_atom": 5.5}]}, "ground_state": {"method": "r²SCAN+U+rVV10", "program": "dft", "energy_above_hull_meV_per_atom": 158}, "notes_on_the_results": {"notes": ["By their coarse meshes of k-points, the list's energies can be several meV off.", "The runs in the list of orders had another structure, spin state or filling of the orbitals than the ground state, so their energies don't measure the coupling of its spins.", "The crystal's relaxation began in space group R-3m with 4 atoms in the primitive cell, and didn't keep that symmetry.", "The magnetic order is undecided, since the lowest states are too close to rank with confidence. One of them has opposed spins and no net moment, and the values are for another.", "This is the lowest state found from nine collinear starts. The list's distances and energies, per Mn, are from rougher runs with fewer k-points, on the structure to which parallel spins first relaxed. One opposed order ends in a cell of another shape, which differs from this one by a strain of up to 24%, and lies 135 meV per Mn above this state. That isn't a coupling of the spins. The list leaves out further states, from +6.4 up.", "Parallel spins gain 135 meV per Mn by a distortion that changes the crystal's symmetry, to which an opposed order led.", "The electrons with a U may settle in several states, and this is the lowest that a search found in this cell.", "The crystal comes out as a metal with its U, which suits insulators: a U favours moments, and an order of charges or orbitals that would open a gap can be missed."]}}